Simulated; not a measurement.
{"formula": "CaAgPdF6", "space_group": "C2/c", "property": "refractive index and optical absorption", "method": {"name": "r²SCAN by independent particles, moved to HSE06's gap, without excitons, local fields, phonons or spin–orbit coupling", "program": "dft", "known_error": "We have no test on magnets, and in our tests on 54 other crystals with direct gaps over 1.2 eV, it missed the refractive index measured below the gap by 3% on average."}, "notes": ["The onsets share the error of HSE06's gap. In our one test on a magnet of a 4d or 5d metal HSE06's gap was about 2 eV wider than the measured one, and in 44 magnetic insulators of 3d metals it missed by 0.7 eV on average.", "The remaining notes are on the crystal's structure and ground state.", "r²SCAN can choose the wrong magnetic order, or give one to a crystal that really has none."], "caution": "Some of these results are doubtful; see the notes after them.", "values": {"refractive_index_at_long_wavelengths": 1.94, "electronic_permittivity": 3.76, "refractive_index_at_589_nm": 2.47, "refractive_index_at_589_nm_by_polarisation": {"at 13° from a": 2.36, "at 13° from c": 2.38, "along b": 2.66}, "birefringence_at_long_wavelengths": 0.154, "birefringence_at_589_nm": 0.3, "abbe_number": null, "onset_of_direct_absorption_at_1_per_μm_eV": 1.83, "onset_above_band_gap_eV": 0.03, "onset_of_direct_absorption_at_10_per_μm_eV": 2.08, "direct_absorption_at_589_nm_per_μm": 11, "efficiency_of_an_ideal_solar_cell_0.5_μm_thick_by_direct_absorption_percent": 25.7}, "structure": {"cell": {"a": 5.882, "b": 9.831, "c": 9.373, "beta": 90.02}, "sites": [["Ag", "4a", 0, 0, 0], ["Ca", "4e", 0, 0.3248, 0.25], ["Pd", "4e", 0, 0.6622, 0.25], ["F", "8f", 0.1434, 0.4852, 0.8631], ["F", "8f", 0.1534, 0.1926, 0.8618], ["F", "8f", 0.1824, 0.165, 0.3728]], "relaxed_in": "r²SCAN", "starting_structure": "a calculated one from the Alexandria database"}, "ground_state": {"method": "r²SCAN", "program": "dft", "energy_above_hull_meV_per_atom": 83, "magnetic_order": "antiferromagnetic", "kind_of_order_is_decided_in_this_method": false}, "notes_on_the_results": {"notes": ["Every transition is moved up by 1.33 eV, which makes the least direct gap 1.83 eV, as in HSE06. The band gap in HSE06 is 1.79 eV, and without phonons nothing is absorbed between the two.", "The transition across r²SCAN's least direct gap is weak: its Kane energy 2|p|²/m is 0.05 eV, as a mean over polarisations. No transition at that point up to 3.0 eV higher has a mean Kane energy of 1 eV.", "Some polarisation reaches 1 per μm at 1.83 eV, and at 2.00 eV all of them do, a spread of 0.18 eV. The first polarisation lies at 35° from a and the last at 45° from a, 80° apart.", "Up to 9 eV, the mean ε₂, smoothed by 0.1 eV, has 7 peaks, of which the lowest in energy and the most prominent are 3.0 at 2.2 eV, 6.0 at 2.7 eV, 3.3 at 7.1 eV and 2.9 at 7.6 eV.", "Light of 589 nm lies above the direct gap, so the index there is the real part of a complex one, which we haven't tested and which can change fast with the wavelength. The mean index rises by 0.2029 from 656 to 486 nm, for an Abbe number of 7.2, which doesn't count, since the crystal absorbs at or near those wavelengths.", "Sunlight (AM1.5G) offers 19.8 mA/cm² above the band gap of 1.79 eV, of which a film 500 nm thick on a mirror, with no reflection at its front, absorbs 18.7. With only the radiative loss of a perfect absorber with that gap, a film's efficiency would be 25.7%. That is as uncertain as the absorption near the edge.", "The shift exceeds the gap that it corrects, so the strength of the absorption near the edge is uncertain. Where that absorption is strong, the index is uncertain too, even at long wavelengths. In a magnet one shift for all transitions is crude, and those within an ion's own shell, which colour many such crystals, are missing.", "The remaining notes are on the crystal's structure and ground state.", "The crystal's relaxation began in space group P-31c with 18 atoms in the primitive cell, and didn't keep that symmetry.", "The magnetic order is undecided, since the states that were compared may fill their orbitals differently.", "Against the structure on which the magnetic orders were first compared, the lowest one's relaxation strains the crystal by up to 2.7% and shifts atoms by up to 0.14 Å.", "Without a U, the gap in r²SCAN of a compound with moments on an open d shell can be several times too narrow."]}, "run_times": {"this_property": ["HSE06 single point with band energies (36 atoms, 16 k-points, bands at 5 k-points, spin-polarised): 75 s on 32 vCPUs (Intel Xeon).", "r²SCAN single point with independent-particle optics (36 atoms, 192 k-points, 331 bands, k·p interpolation between the k-points, spin-polarised): 6.0 min on 16 vCPUs (AMD EPYC).", "r²SCAN single point with independent-particle optics (36 atoms, 192 k-points, 1 k-point for the optics, 82 empty bands, spin-polarised): 3.4 min on 16 vCPUs (AMD EPYC).", "Together these used 3.2 vCPU-hours."]}}